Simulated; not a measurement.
{"material": "amorphous Al₂O₃", "defect": "Fe in place of Al", "method": "These results are calculated by density functional theory, in the hybrid HSE06 unless a key names another functional. The film is modelled by 6 periodic cells, with no surface, which were chosen from 8 for a low energy and a wide gap. First the learned potential PET-MAD-S 1.6 quenched them from the melt at about 60 K/ps, with springs to keep hot anions from pairing. r²SCAN then aged each by keeping whichever of over 100 local disturbances lowered it, and r²SCAN+rVV10 relaxed it to zero stress. Plain r²SCAN then relaxed its atoms once more. Each site is a random Al atom of a cell. The film only relaxes about the defect, and isn't melted or annealed with it, so an impurity that was there during growth may be bonded otherwise. Our plane-wave PAW DFT code relaxed each charge at fixed volume and spin, first in r²SCAN (500 eV) from distorted starts and from the neighbouring charges' structures, and then in HSE06 (450 eV) from the best of those, at the k-point (¼, ¼, ¼), with Γ too for the band edges. Spin–orbit coupling and zero-point motion are left out. Charged cells have Kumagai and Oba's correction, and vertical levels that of Gake et al., both in our own code, with the film's dielectric constants from perturbation theory in r²SCAN, at Γ in one to three of its cells.", "known_error": "In our tests, mostly on vacancies, H and main-group guests in oxides and nitrides, a site's thermodynamic level in HSE06 moved by 0.05 eV in VASP at the same structures (root mean square), by 0.2 in a cell four times as large, and by 0.2 with 60% more starts, which moved a mean of six sites by 0.1. Most hardly moved, and a few by 1 eV or more. Those starts moved HSE06's vertical levels by 0.4 eV, and formation energies in both HSE06 and r²SCAN by 0.2, apart from two sites in Si₃N₄. Where we compared them, HSE06's gaps of such cells lay from about 1.5 eV under measured ones (SiO₂ and AlN) to about 1 over (Nb₂O₅), so whether a level near an edge is in a real film's gap isn't settled.", "check_against_measurements": "In HSE06, eleven vertical levels in amorphous oxides were 0.9 eV from measured absorption, photoemission and detrapping energies (root mean square), which misses our bar of 0.6, though an absorption also has the attraction that these leave out. The error in a change was 1.2 eV, against 2.1 for predicting none. HSE06's thermodynamic levels in two silicate glasses failed against redox potentials in melts: under 80% of pairs were in order, and changes were worse than predicting none. A melt compensates each charge and these cells don't, and the errors follow the defect's charge, by about 1 eV for each unit.", "definitions": "A level is the Fermi level at which two relaxed charges are equal in energy, whatever barrier lies between them. A vertical level keeps the atoms of its first charge, and has no attraction between electron and hole. Each method's edges are its own highest filled and lowest empty levels of the same cell with nothing added. They can be tail states, and they and the film's own traps can lie on the miscoordinated atoms that a fast quench leaves. U is the level at which a charge gains an electron less that at which it loses one. It is given only at sites where every carrier is on or beside the defect, and the spin on the Fe changes in both steps with no bond between anions made or broken, so its mean needn't be the difference of the mean levels. A carrier counts as spread if under about half of it lies in a sphere of 15 atoms' volume. So small a cell can't hold a shallow, hydrogen-like state. A state with no unpaired electron is spin-restricted. Each method has its own state of each charge, which is the lowest that it found, except that one with a spread carrier has to be 0.7 eV lower to count, and one with a carrier trapped elsewhere 0.5 eV. Charges that weren't tried can be lower, as the film itself can trap further carriers. A bond is any contact within 0.45 Å of the covalent radii's sum that no third atom bridges at over 80°. Formation energies have the Fermi level at the method's own valence edge, and exchange atoms with bcc Fe and fcc Al. They leave out what the glass itself gained, where undoing the defect shows a gain. If the Fe held all the change, its formal valence would be the charge plus 3.", "charges_tried": ["+1", "0", "−1", "−2"], "sites": 6, "levels": [{"charges": "+1/0", "above_valence_edge_in_hse06_ev": {"mean": 0.77, "standard_deviation": 0.24, "sites": 6}, "below_conduction_edge_in_hse06_ev": {"mean": 4.7, "standard_deviation": 0.36, "sites": 6}, "above_valence_edge_by_site_in_hse06_ev": [0.66, 0.61, 0.75, 0.58, 0.77, 1.23], "above_valence_edge_where_all_carriers_are_on_or_beside_the_defect_in_hse06_ev": {"mean": 0.77, "standard_deviation": 0.27, "sites": 5}, "above_valence_edge_in_r2scan_ev": {"mean": 0.46, "standard_deviation": 0.37, "sites": 6}, "notes_on_hse06": ["At 1 of the 6 sites a carrier lies mainly on the film's atoms beyond the defect's first neighbours at charge +1, in a trap that the film has anyway or that the defect made."]}, {"charges": "0/−1", "above_valence_edge_in_hse06_ev": {"mean": 3.58, "standard_deviation": 0.33, "sites": 6}, "below_conduction_edge_in_hse06_ev": {"mean": 1.88, "standard_deviation": 0.44, "sites": 6}, "above_valence_edge_by_site_in_hse06_ev": [3.65, 3.38, 3.13, 3.46, 3.9, 3.99], "above_valence_edge_in_r2scan_ev": {"mean": 3.02, "standard_deviation": 0.31, "sites": 6}}, {"charges": "−1/−2", "above_valence_edge_in_hse06_ev": {"mean": 5.87, "standard_deviation": 0.17, "sites": 6}, "below_conduction_edge_in_hse06_ev": {"mean": -0.41, "standard_deviation": 0.15, "sites": 6}, "above_valence_edge_by_site_in_hse06_ev": [6.17, 5.84, 5.69, 5.88, 5.77, 5.87], "above_valence_edge_where_all_carriers_are_on_or_beside_the_defect_in_hse06_ev": {"mean": 5.87, "standard_deviation": 0.18, "sites": 5}, "above_valence_edge_in_r2scan_ev": {"mean": 4.79, "standard_deviation": 0.17, "sites": 6}, "notes_on_hse06": ["At all 6 sites it lies above the conduction edge, so charge −2 is at best metastable.", "At 1 of the 6 sites a carrier lies mainly on the film's atoms beyond the defect's first neighbours at charge −2, in a trap that the film has anyway or that the defect made."]}], "vertical_levels": [{"from_charge": "+1", "to_charge": "0", "above_valence_edge_in_hse06_ev": {"mean": 2.46, "standard_deviation": 0.29, "sites": 5}, "below_conduction_edge_in_hse06_ev": {"mean": 2.99, "standard_deviation": 0.43, "sites": 5}, "above_valence_edge_by_site_in_hse06_ev": [2.19, 2.11, null, 2.8, 2.53, 2.65], "notes_on_hse06": ["At 1 of the 6 sites there is no value, as a carrier lay away from the defect, the orbital nearest the gap wasn't the defect's, the changed state wasn't found on it, or a calculation failed. The mean leaves such sites out."]}, {"from_charge": "0", "to_charge": "+1", "above_valence_edge_in_hse06_ev": {"mean": -0.29, "standard_deviation": 0.26, "sites": 3}, "below_conduction_edge_in_hse06_ev": {"mean": 5.71, "standard_deviation": 0.41, "sites": 3}, "above_valence_edge_by_site_in_hse06_ev": [-0.41, null, null, null, -0.48, 0.01], "notes_on_hse06": ["At 2 of the 6 sites it lies within the valence band.", "At 3 of the 6 sites there is no value, as a carrier lay away from the defect, the orbital nearest the gap wasn't the defect's, the changed state wasn't found on it, or a calculation failed. The mean leaves such sites out."]}, {"from_charge": "0", "to_charge": "−1", "above_valence_edge_in_hse06_ev": {"mean": 4.85, "standard_deviation": 0.31, "sites": 6}, "below_conduction_edge_in_hse06_ev": {"mean": 0.62, "standard_deviation": 0.41, "sites": 6}, "above_valence_edge_by_site_in_hse06_ev": [4.88, 4.78, 4.36, 4.71, 5.16, 5.18]}, {"from_charge": "−1", "to_charge": "0", "above_valence_edge_in_hse06_ev": {"mean": 2.3, "standard_deviation": 0.35, "sites": 6}, "below_conduction_edge_in_hse06_ev": {"mean": 3.16, "standard_deviation": 0.46, "sites": 6}, "above_valence_edge_by_site_in_hse06_ev": [2.38, 2.03, 1.86, 2.14, 2.6, 2.78]}, {"from_charge": "−2", "to_charge": "−1", "above_valence_edge_in_hse06_ev": {"mean": 3.85, "standard_deviation": 0.6, "sites": 5}, "below_conduction_edge_in_hse06_ev": {"mean": 1.65, "standard_deviation": 0.59, "sites": 5}, "above_valence_edge_by_site_in_hse06_ev": [4.52, 3.75, 2.92, 4.15, 3.93, null], "notes_on_hse06": ["At 1 of the 6 sites there is no value, as a carrier lay away from the defect, the orbital nearest the gap wasn't the defect's, the changed state wasn't found on it, or a calculation failed. The mean leaves such sites out."]}], "u_by_charge_in_hse06_ev": {"0": {"mean": 2.9, "standard_deviation": 0.15, "sites": 5}, "−1": {"mean": 2.37, "standard_deviation": 0.28, "sites": 5}}, "states_in_hse06": [{"charge": "+1", "sites_by_where_its_carriers_lie": {"on or beside the defect": 5, "some trapped elsewhere in the film": 1}, "sites_where_it_is_the_lowest_of_the_charges_tried_somewhere_in_the_gap": 6, "sites_by_unpaired_electrons": {"4": 5, "6": 1}, "sites_by_element_with_most_spin": {"Fe": 6}, "the_guests_spin_and_bonds_are_of": "the 5 of these sites with no carrier elsewhere", "spin_on_the_added_Fe_where_the_state_has_unpaired_electrons": {"mean": 3.47, "standard_deviation": 0.02, "sites": 5}, "bonds_of_the_added_Fe": {"O": {"mean_number": 4.8, "mean_length_angstrom": 1.83}}, "formation_energy_in_r2scan_ev": {"mean": 4.0, "standard_deviation": 0.37, "sites": 6}}, {"charge": "0", "sites_by_where_its_carriers_lie": {"on or beside the defect": 6}, "sites_where_it_is_the_lowest_of_the_charges_tried_somewhere_in_the_gap": 6, "sites_by_unpaired_electrons": {"5": 6}, "sites_by_element_with_most_spin": {"Fe": 6}, "spin_on_the_added_Fe_where_the_state_has_unpaired_electrons": {"mean": 4.24, "standard_deviation": 0.01, "sites": 6}, "bonds_of_the_added_Fe": {"O": {"mean_number": 4.7, "mean_length_angstrom": 1.92}}, "formation_energy_in_r2scan_ev": {"mean": 4.45, "standard_deviation": 0.11, "sites": 6}}, {"charge": "−1", "sites_by_where_its_carriers_lie": {"on or beside the defect": 6}, "sites_where_it_is_the_lowest_of_the_charges_tried_somewhere_in_the_gap": 6, "sites_by_unpaired_electrons": {"4": 6}, "sites_by_element_with_most_spin": {"Fe": 6}, "spin_on_the_added_Fe_where_the_state_has_unpaired_electrons": {"mean": 3.65, "standard_deviation": 0.01, "sites": 6}, "bonds_of_the_added_Fe": {"O": {"mean_number": 4.5, "mean_length_angstrom": 2.01}}, "formation_energy_in_r2scan_ev": {"mean": 7.48, "standard_deviation": 0.35, "sites": 6}}, {"charge": "−2", "sites_by_where_its_carriers_lie": {"on or beside the defect": 5, "some trapped elsewhere in the film": 1}, "sites_where_it_is_the_lowest_of_the_charges_tried_somewhere_in_the_gap": 0, "sites_by_unpaired_electrons": {"3": 6}, "sites_by_element_with_most_spin": {"Fe": 6}, "the_guests_spin_and_bonds_are_of": "the 5 of these sites with no carrier elsewhere", "spin_on_the_added_Fe_where_the_state_has_unpaired_electrons": {"mean": 3.28, "standard_deviation": 0.09, "sites": 5}, "bonds_of_the_added_Fe": {"O": {"mean_number": 4.0, "mean_length_angstrom": 2.06}, "Al": {"mean_number": 0.4, "mean_length_angstrom": 2.51}}, "formation_energy_in_r2scan_ev": {"mean": 12.27, "standard_deviation": 0.42, "sites": 6}}], "film": {"cells": 6, "atoms_in_a_cell": {"Al": 44, "O": 66}, "atoms_of_all_its_cells_by_number_of_bonds_in_r2scan": {"Al": {"4": 123, "5": 122, "6": 19}, "O": {"2": 13, "3": 342, "4": 41}}, "density_in_r2scan_rvv10_g_per_cm3": 3.18, "static_dielectric_constant_in_r2scan": 7.95, "electronic_dielectric_constant_in_r2scan": 2.79, "gap_in_hse06_ev": 5.46, "gap_in_r2scan_ev": 4.36, "cells_found_to_trap_one_hole_stably_with_nothing_added_in_hse06": "6 of 6", "level_of_that_hole_above_valence_edge_in_hse06_ev": {"mean": 0.62, "standard_deviation": 0.25, "sites": 6}, "cells_found_to_trap_one_electron_stably_with_nothing_added_in_hse06": "0 of 6"}, "run_times": ["a batch of r²SCAN relaxations in our DFT code, 92 runs (110 atoms): 11 to 707 s each on 16 vCPUs (AMD EPYC).", "a batch of r²SCAN single points in our DFT code, 6 runs (110 atoms): 9 to 12 s each on 16 vCPUs (AMD EPYC).", "a batch of HSE06 relaxations in our DFT code, 38 runs (110 atoms): 40 to 1,332 s each on 16 vCPUs (AMD EPYC).", "a batch of HSE06 single points in our DFT code, 12 runs (110 atoms): 19 to 716 s each on 16 vCPUs (AMD EPYC)."]}